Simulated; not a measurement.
{"formula": "V3Pd2", "space_group": "I4/mmm", "property": "electric field gradients and quadrupole couplings", "method": {"name": "r²SCAN", "program": "our DFT code", "known_error": "In our tests on 74 crystals, none a known magnet or with a U, 83 quadrupole couplings lay typically 10% from the measured ones, but small ones can be far off, and in four salts with nearly degenerate d orbitals Fe's Mössbauer splittings were mostly 1.6 to 3 times too large."}, "notes": ["The gradients are for atoms at rest. Vzz is the tensor's principal value of largest size. A coupling is the size of eQVzz/h, for the isotope's tabulated quadrupole moment Q (Stone, IAEA, INDC(NDS)-0833, 2021). A site's number counts its element's sites in the structure's order.", "The gradient at Pd is what is left of large parts that cancel. In our repeats of gradients over 0.3 × 10²¹ V/m² that passed our other checks, our DFT code's and VASP's sizes differed by over a quarter at 3 of 36 sites of Pd and 12 of 55 of Pt.", "The gradients are those of the magnetic state, whose order, uneven filling of the orbitals or slight distortion can give a site a gradient or an asymmetry that the structure's symmetry forbids. Where it makes a site's atoms differ, the largest is given. An NQR line leaves out the hyperfine field of that order, which would split it.", "The remaining notes are on the crystal's structure and ground state.", "r²SCAN can give a metal moments that are too large, or that the real one lacks, and can choose the wrong order."], "caution": "Some of these results are doubtful; see the notes after them.", "values": {"sites": {"V1": {"Vzz_1e21_V_per_m2": 3.66, "asymmetry": 0.0, "Vzz_axis": "along c", "isotope": "51V", "quadrupole_coupling_size_MHz": 4.6, "highest_NQR_line_MHz": 0.985}, "V2": {"Vzz_1e21_V_per_m2": 0.69, "asymmetry": 0.29, "Vzz_axis": "along c", "isotope": "51V", "quadrupole_coupling_size_MHz": 0.864, "highest_NQR_line_MHz": 0.184}, "Pd": {"Vzz_1e21_V_per_m2": -5.21, "asymmetry": 0.08, "isotope": "105Pd", "quadrupole_coupling_size_MHz": 83.1, "highest_NQR_line_MHz": 24.9}}}, "structure": {"cell": {"a": 2.995, "c": 15.686}, "sites": [["V", "2a", 0, 0, 0], ["V", "4e", 0, 0, 0.4084], ["Pd", "4e", 0, 0, 0.1895]], "relaxed_in": "r²SCAN", "starting_structure": "a calculated one from the Open Quantum Materials Database"}, "ground_state": {"method": "r²SCAN", "program": "our DFT code", "energy_above_hull_meV_per_atom": 0, "magnetic_order": "antiferromagnetic"}, "notes_on_the_results": {"notes": ["By Löwdin's projections, V1's d orbitals hold 4.03 electrons, and dxy + dx²−y² − (dxz + dyz)/2 − dz² is +0.02, with z along the axis of Vzz; V2's d orbitals hold 3.89 electrons, and dxy + dx²−y² − (dxz + dyz)/2 − dz² is +0.07, with z along the axis of Vzz. These counts move charge from anions to cations, so they compare only between sites with like neighbours, and to about 0.03 electron. A positive imbalance makes Vzz more positive, but uneven p orbitals, which aren't counted, often outweigh it.", "At Pd, a coarser mesh of k-points may change the gradient by up to a quarter, or by 0.04 × 10²¹ V/m² where it is small."]}, "run_times": {"this_property": ["Our DFT code, r²SCAN single point with electric field gradients, 2 runs (10 atoms, spin-polarised): 57 s (1,350 k-points) and 1.9 min (2,880 k-points) on 16 vCPUs (AMD EPYC).", "Our DFT code, r²SCAN single point (10 atoms, 800 k-points, spin-polarised): 51 s on 16 vCPUs (AMD EPYC).", "Together these used 60 vCPU-minutes."]}}